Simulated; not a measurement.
{"formula": "SrInAsO", "space_group": "P6_3mc", "property": "surface energy and band edges", "of": {"face": "(1 0 -1 0)", "termination": "half a plane of In2O2, with SrAs at 1.21 Å beneath it as cut"}, "method": {"name": "r²SCAN on a slab, with HSE06 for the band edges that are marked so", "program": "dft", "known_error": "In our tests on ten faces, ionisation energies were on average 0.4 eV off in HSE06 and 0.8 in r²SCAN, and up to 1.1 and 1.7 too low (MgO), and seven faces' affinities 0.3 and 0.4 eV off on average, and up to 0.9 and 1.2; the surface energy is untested."}, "notes": ["The band edges are the crystal's own, and leave out the face's states in the gap.", "The cut leaves half of one plane on each side, and a face that ends in a whole plane can have very different values.", "The cut breaks 3.9 In–As (2.62 Å), 3.9 Sr–As (3.39 Å) and 3.9 Sr–O (2.50 Å) bonds per nm², for the two new faces together.", "The slab is bare and stoichiometric. A learned potential (PET-OMat) chose its cut and starting positions, from which r²SCAN relaxed it, with its middle held. A reconstruction may have been missed.", "The remaining notes are on the crystal's structure and ground state.", "The gap of an oxide of Zn, Cd, In or tetravalent Sn in r²SCAN is often half the real one."], "structure": {"cell": {"a": 4.184, "c": 12.24}, "sites": [["Sr", "2b", "1/3", "2/3", 0], ["In", "2a", 0, 0, 0.224], ["As", "2b", "1/3", "2/3", 0.3059], ["O", "2a", 0, 0, 0.0539]], "relaxed_in": "r²SCAN", "starting_structure": "a guess, made by putting other elements into another crystal's structure, and relaxing or resizing it with learned potentials", "slab": {"atoms": 40, "thickness_A": 18.1, "surface_cell": {"a": 4.18, "b": 12.24, "gamma": 90.0}}}, "values": {"surface_energy_J_per_m2": 0.63, "ionisation_energy_eV": 4.1, "electron_affinity_eV": 2.69, "ionisation_energy_hse06_eV": 4.25, "electron_affinity_hse06_eV": 2.53, "gap_at_face_eV": 1.23, "empty_surface_states_below_conduction_bottom_eV": 0.18, "tensile_surface_stress_averaged_over_directions_N_per_m": 0.2, "outer_atoms_move_out_from_slab_middle_A": {"In": -0.59, "O": -0.62}}, "ground_state": {"method": "r²SCAN", "program": "dft", "energy_above_hull_meV_per_atom": 1, "magnetic_order": "none"}, "run_times": {"this_property": ["The learned potential PET-OMat, first guess at the structure, which DFT may not use (8 atoms): 8 s on 4 vCPUs (AMD EPYC).", "The learned potential PET-OMat, screening and relaxations of candidate slabs, 4 runs (at most 128 atoms): from 17 s (1 face) to 4.9 min (13 faces) on 16 vCPUs, summing to 6.9 min.", "r²SCAN relaxation in a fixed cell, 7 runs (cell with vacuum): from 27 s (40 atoms, 6 k-points, 5 steps) to 2.2 min (40 atoms, 27 k-points, 6 steps) on 16 vCPUs (Intel Xeon), summing to 7.7 min.", "r²SCAN single point, 14 runs: from 9 s (8 atoms, 50 k-points) to 4.9 min (8 atoms, 1,235 k-points) on 4 vCPUs (Intel Xeon), summing to 15 min.", "r²SCAN single point, 10 runs: from 26 s (40 atoms, 10 k-points, cell with vacuum) to 14 min (80 atoms, 35 k-points, cell with vacuum) on 16 vCPUs, summing to 26 min.", "r²SCAN single point with band energies, 2 runs (cell with vacuum): 82 s (40 atoms, 10 k-points, bands at 21 k-points) and 99 s (64 atoms, 6 k-points, bands at 14 k-points) on 16 vCPUs (Intel Xeon).", "r²SCAN single point with band energies, 2 runs (8 atoms, bands at 1 k-point): 9 s (50 k-points) and 12 s (147 k-points) on 4 vCPUs (Intel Xeon).", "HSE06 single point, 4 runs: from 20 s (8 atoms, 147 k-points) to 96 s (24 atoms, 10 k-points, cell with vacuum) on 16 vCPUs (Intel Xeon), summing to 3.2 min.", "Together these used 14 vCPU-hours.", "These runs were for 5 cuts of its faces together."]}}